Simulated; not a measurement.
{"fragment": "SiH3SiH", "formula": "Si2H4", "face": "C49-TiSi₂(021)", "about": "Part of a network of reactions for the thermal atomic layer deposition of TiSi2 on itself. The slab was cut from the crystal at rev-vdW-DF2's lattice (a = 3.537, b = 13.585, c = 3.572 Å), and is 8.6 Å thick, with its lowest 56% of atoms held and Si outermost. In rev-vdW-DF2 it had the lowest surface energy, by only 0.1%, of 34 endings of 9 low-index faces that aren't polar, each in its smallest cell, at chemical potentials midway between those of the film's equilibria with its two neighbouring solids. In rev-vdW-DF2's tests of this slab with Cl, CO and an adatom, a finer k-mesh than the energies' moved an energy of adsorption by up to 0.010 eV (0.7%), a wider cell (where the site was the same) by 0.01 eV (0.8%), and more held layers by 0.04 eV (3.3%), where the percentages are of those energies' mean size. By rev-vdW-DF2's static energies this ending would take up more Si even at the film's Si-poor limit, so a lone fragment here binds to a face that would probably be partly covered. The solid TiSi2 of a cycle's reactions is the usual form, against which this one's static energy is -0.015 eV an atom in rev-vdW-DF2. The film is taken to be this form of the crystal, though it may grow in another, or be amorphous.", "method": "Plane-wave PAW DFT. rev-vdW-DF2 made the structures and vibrations, from starts that learned potentials proposed, and r²SCAN+rVV10, optB88-vdW and RPBE are single points on those structures. optB88-vdW is close kin to rev-vdW-DF2, so their agreement shows little, and RPBE has no dispersion, so it binds large fragments too weakly. A star marks what is adsorbed. Each fragment is alone in its cell on a clean face, where a film that grows is crowded and rough. Energies are electronic, with no zero-point energy unless they say so. The slab is Ti30Si60, with its lowest 50 atoms held, in a cell of 1.36 nm² by 25 Å, with a dipole correction. Its k-mesh is 2×2 shifted for structures and 3×3 for energies, which are extrapolated from a Gaussian smearing of 0.2 eV. Each energy had a search for lower electronic states. rev-vdW-DF2's also tested for a magnet, and the other methods have spin only where it found one. Free molecules and solids were relaxed in rev-vdW-DF2 too, in cells and meshes of their own, and each method has one cutoff for them and the slab. Atoms count as bonded within 1.22 times the sum of their covalent radii plus 0.1 Å, and hollows of different stacking aren't told apart. Wavenumbers are with the slab held still, so by the reduced mass the stretch of a bond to one of its atoms is too low, by up to about half where that atom is much the lighter.", "search": "The learned potential PET-MAD relaxed 40 starts, which were made by docking it at random sites. It then tried 16 changes to the lowest. Another learned potential relaxed 96 more starts. DFT relaxed 5 of the proposed structures.", "known_errors": ["Against 9 binding energies of H, O and small molecules on Ru, Rh and Ir, derived from measurements, the mean absolute error was 0.33 eV (29% of the mean size) in rev-vdW-DF2, 0.49 (43%) in r²SCAN+rVV10, 0.33 (29%) in optB88-vdW and 0.29 (25%) in RPBE. In rev-vdW-DF2, all of them were too strong. RPBE's error is mostly that of NH₃ and two alkanes, which it binds too weakly or not at all. In rev-vdW-DF2, 7 differences between them of over 0.2 eV (0.61 on average) were 25% off, and 100% had the right sign. So rev-vdW-DF2 missed our pass mark (0.2 eV and 25%, with differences under 50% off and 85% right in sign). Trends between faces are barely tested. No measured case had a halogen, a precursor or a large ligand, or was on Mo or a compound.", "A random 75 early fragments were searched again, about three times as hard and from another seed. In rev-vdW-DF2 that found a state over 0.1 eV lower (3% of a mean formation energy) in 6 of them, by at most 0.8 eV. The larger ones among them had had about 50 to 65 starts on PET-MAD, where later ones have 112."], "first_starts_that_became_something_else_on_PET-MAD": {"SiH3Si* + H*": 4}, "formation_energy_eV": {"reaction": "2 SiH4(g) → SiH3SiH* + 2 H2(g)", "rev-vdW-DF2": -0.99, "r²SCAN+rVV10": -0.99, "optB88-vdW": -0.7, "RPBE": -0.1, "range": "0.89 eV, 128% of their mean size (0.29 eV without RPBE)", "signs": "agree"}, "in_rev-vdW-DF2": {"bonded": "Si to 2 Si and 1 Ti; Si to 1 Si and 2 Ti; H to 1 Ti (×2)", "bonds_to_the_slab_Å": {"Si1–Si(s)": [2.38, 2.38], "Si1–Ti(s)": [2.97], "Si3–Si(s)": [2.54], "Si3–Ti(s)": [2.73, 2.73], "H4–Ti(s)": [1.86], "H6–Ti(s)": [1.86]}, "own_bonds_Å": {"Si1–H2": 1.5, "Si1–Si3": 2.42, "Si3–H4": 1.67, "Si3–H5": 1.5, "Si3–H6": 1.67}, "bader_charge_e": -0.45, "bader_charges_e": {"Si1": 0.56, "H2": -0.62, "Si3": 1.4, "H4": -0.59, "H5": -0.6, "H6": -0.59}, "work_function_eV": {"clean": 4.95, "with_it": 4.78}, "d_band_centre_of_the_bonded_atoms_when_clean_eV": 1.01, "largest_move_of_a_slab_atom_Å": 0.26, "wavenumbers_cm-1": "115 191 237 242 277 335 505 507 529 533 637 700 1185 1214 1313 1392 2082 2090", "poses_and_their_eV_above_it_on_the_structures_mesh": [["Si to 2 Si and 1 Ti; Si to 1 Si and 2 Ti; H to 1 Ti (×2)", 0.0], ["Si to 2 Si and 2 Ti; H to 1 Ti", 0.19], ["Si to 4 Si and 2 Ti; H to 1 Ti", 0.24], ["Si to 2 Si and 1 Ti", 0.32], ["Si to 1 Si and 1 Ti; Si to 1 Ti; H to 1 Ti", 0.36]], "structure_Å": "Si1 0.00 0.00 1.16; H2 -0.52 -0.60 2.44; Si3 1.59 1.83 1.08; H4 0.39 2.97 0.84; H5 2.00 2.31 2.45; H6 2.89 0.81 0.84; Ti(s) -1.08 -1.24 -1.32; Si(s) -1.36 1.26 -0.33; Si(s) 1.44 -1.17 -0.33; Ti(s) 0.54 3.27 -0.99; Ti(s) 3.16 1.00 -0.99; Si(s) 3.10 3.57 0.01"}, "run_times": ["a search for a fragment's poses with the learned potential PET-MAD (96 atoms): 340 s on 16 vCPUs (Intel Xeon).", "relaxations with a learned potential, and not DFT (96 atoms): 7 s on one shared H100.", "rev-vdW-DF2 relaxation of a slab, 6 runs (90 to 96 atoms): 52 to 470 s each on 16 vCPUs (AMD EPYC, Intel Xeon).", "rev-vdW-DF2 single point on a slab, with a search for lower electronic states, 3 runs (90 to 96 atoms): 31 to 458 s each on 16 vCPUs (AMD EPYC, Intel Xeon).", "r²SCAN+rVV10 single point on a slab, with a search for lower electronic states, 2 runs (90 to 96 atoms): 119 to 265 s each on 16 vCPUs (AMD EPYC, Intel Xeon).", "optB88-vdW single point on a slab, with a search for lower electronic states, 2 runs (90 to 96 atoms): 33 to 49 s each on 16 vCPUs (AMD EPYC).", "RPBE single point on a slab, with a search for lower electronic states, 2 runs (90 to 96 atoms): 36 to 44 s each on 16 vCPUs (AMD EPYC).", "rev-vdW-DF2 force constants of an adsorbate by finite differences in the DFT code (96 atoms): 701 s on 16 vCPUs (Intel Xeon)."]}